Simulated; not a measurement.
{"formula": "Dy2CBrCl", "space_group": "P3m1", "property": "refractive index and optical absorption", "method": {"name": "r²SCAN+rVV10 by independent particles, moved to HSE06's gap, without excitons, local fields, phonons or spin–orbit coupling", "program": "our DFT code", "known_error": "We have no test with 4f electrons held in the core, and in our tests on 54 other crystals with direct gaps over 1.2 eV, it missed the refractive index measured below the gap by 3% on average."}, "notes": ["Local fields would lower the index and the absorption most for light polarised perpendicular to its layers. In our tests on four layered semiconductors, that index less the one within the layers was 0.2 to 0.6 too high, so a large birefringence may be half the real one, and a small one many times too small or of the wrong sign. The 4f electrons of Dy are held in the core, so every transition from or to them is missing, and the real crystal can absorb light below these onsets.", "The onsets share the error of HSE06's gap. In our tests on six semiconductors with 4f electrons in the core, HSE06's gap was narrower than the measured one, mostly an edge of absorption, by 0.35 eV on average and by up to 0.6.", "The remaining notes are on the crystal's structure and ground state.", "Dy is calculated as trivalent, with its 4f electrons held in the core, so their moment and levels are left out. Its PAW file is pslibrary's, regenerated with an added f projector that was set by agreement with VASP.", "Dy is really divalent in salts such as its diiodide, but is held trivalent here. So this crystal may really lie above a mixture that holds Dy²⁺."], "caution": "The crystal's structure or ground state is in some doubt; see the notes after the results.", "values": {"refractive_index_at_long_wavelengths": 2.62, "electronic_permittivity": 6.88, "refractive_index_at_589_nm": 2.42, "refractive_index_at_589_nm_by_polarisation": {"across c": 2.41, "along c": 2.58}, "birefringence_at_long_wavelengths": 0.362, "birefringence_at_589_nm": 0.178, "abbe_number": null, "onset_of_direct_absorption_at_1_per_μm_eV": 1.55, "onset_above_band_gap_eV": 0.06, "onset_of_direct_absorption_at_10_per_μm_eV": 1.59, "direct_absorption_at_589_nm_per_μm": 19, "efficiency_of_an_ideal_solar_cell_0.5_μm_thick_by_direct_absorption_percent": 30.1}, "structure": {"cell": {"a": 3.712, "c": 9.435}, "sites": [["Dy", "1a", 0, 0, 0], ["Dy", "1b", "1/3", "2/3", 0.2831], ["C", "1c", "2/3", "1/3", 0.1419], ["Br", "1a", 0, 0, 0.4873], ["Cl", "1b", "1/3", "2/3", 0.8176]], "relaxed_in": "r²SCAN+rVV10", "starting_structure": "a calculated one from the Open Quantum Materials Database"}, "ground_state": {"method": "r²SCAN+rVV10", "program": "our DFT code", "energy_above_hull_meV_per_atom": 2, "magnetic_order_without_4f_moments": "none"}, "notes_on_the_results": {"notes": ["Every transition is moved up by 0.47 eV, which makes the least direct gap 1.55 eV, as in HSE06. The band gap in HSE06 is 1.49 eV, and without phonons nothing is absorbed between the two.", "The transition across r²SCAN+rVV10's least direct gap, at M, is allowed: its Kane energy 2|p|²/m is 1.10 eV, as a mean over polarisations (1.7 across c and 0.00 along c).", "Some polarisation reaches 1 per μm at 1.55 eV, and at 1.78 eV all of them do, a spread of 0.23 eV. By axis, it is first reached at 1.55 eV across c and 1.78 eV along c.", "Up to 9 eV, the mean ε₂, smoothed by 0.1 eV, has 6 peaks, of which the lowest in energy and the most prominent are 6.1 at 1.8 eV, 3.9 at 3.1 eV, 6.7 at 7.7 eV and 7.3 at 8.8 eV.", "Light of 589 nm lies above the direct gap, so the index there is the real part of a complex one, which we haven't tested and which can change fast with the wavelength. The mean index doesn't rise from 656 nm to 486, where it is 2.69 and 2.31, so it has no Abbe number.", "Sunlight (AM1.5G) offers 29.3 mA/cm² above the band gap of 1.49 eV, of which a film 500 nm thick on a mirror, with no reflection at its front, absorbs 27.4 by direct transitions. With only the radiative loss of a perfect absorber with that gap, a film's efficiency would be 30.1%.", "The remaining notes are on the crystal's structure and ground state.", "At its size, the gap in r²SCAN+rVV10 is typically 20 to 40% too narrow, by our tests, and can be under half the real one."]}, "run_times": {"this_property": ["Our DFT code, HSE06 single point with band energies (5 atoms, 144 k-points, bands at 4 k-points): 66 s on 16 vCPUs (Intel Xeon).", "Our DFT code, r²SCAN+rVV10 single point with independent-particle optics (5 atoms, 144 k-points, 52 bands, k·p interpolation between the k-points): 34 s on 4 vCPUs (Intel Xeon).", "Our DFT code, r²SCAN+rVV10 single point with independent-particle optics (5 atoms, 144 k-points, 1 k-point for the optics, 18 empty bands): 23 s on 4 vCPUs (Intel Xeon).", "Together these used 21 vCPU-minutes."]}}